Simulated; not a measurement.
{"formula": "ZnIn2Se4", "space_group": "I-4", "property": "refractive index and optical absorption", "method": {"name": "r²SCAN+rVV10 by independent particles, moved to HSE06's gap, without excitons, local fields, phonons or spin–orbit coupling", "program": "dft", "known_error": "In our tests on 54 crystals with direct gaps over 1.2 eV, it missed the refractive index measured below the gap by 3% on average, while Abbe numbers were about a quarter too high, and absorption near the edge was often only half the measured."}, "notes": ["The onsets share the error of HSE06's gap. In our tests on 150 semiconductors to which it gave 1 to 4 eV, HSE06 missed the measured gap by 0.3 eV on average, and was up to about 1 eV too narrow in ionic ones.", "The remaining notes are on the crystal's structure and ground state.", "The gap in r²SCAN+rVV10 is typically 20 to 30% too narrow, by our tests."], "caution": "Some of these results are doubtful; see the notes after them.", "structure": {"cell": {"a": 5.705, "c": 11.526}, "sites": [["Zn", "2a", 0, 0, 0], ["In", "2b", 0, 0, 0.5], ["In", "2c", 0, 0.5, 0.25], ["Se", "8g", 0.2154, 0.2634, 0.8685]], "relaxed_in": "r²SCAN+rVV10", "starting_structure": "a measured one from the Crystallography Open Database"}, "values": {"refractive_index_at_long_wavelengths": 2.61, "electronic_permittivity": 6.8, "refractive_index_at_589_nm": 2.95, "refractive_index_at_589_nm_by_polarisation": {"across c": 2.97, "along c": 2.92}, "birefringence_at_long_wavelengths": 0.036, "birefringence_at_589_nm": 0.047, "abbe_number": null, "onset_of_direct_absorption_at_1_per_μm_eV": 1.99, "onset_above_band_gap_eV": 0.04, "onset_of_direct_absorption_at_10_per_μm_eV": 3.04, "direct_absorption_at_589_nm_per_μm": 2.7, "efficiency_of_an_ideal_solar_cell_0.5_μm_thick_by_direct_absorption_percent": 22.3}, "measured": ["Measured on ZnIn2Se4 (I-4): electronic permittivity 6.84 (film, nanostructure, transmittance and reflectance)."], "ground_state": {"method": "r²SCAN+rVV10", "program": "dft", "energy_above_hull_meV_per_atom": 0, "magnetic_order": "none"}, "notes_on_the_results": {"notes": ["Every transition is moved up by 0.47 eV, which makes the least direct gap 1.95 eV, as in HSE06. That is also its band gap.", "The transition across r²SCAN+rVV10's least direct gap, at Γ, is allowed: its Kane energy 2|p|²/m is 6.7 eV, as a mean over polarisations (10 across c and 0.00 along c). That is summed over the 2 transitions within about 0.03 eV of the lowest. Another strong transition lies only 0.08 eV higher, and isn't counted.", "The polarisations' onsets lie close together: their spread, from where one reaches 1 per μm to where all do, is 0.08 eV.", "Up to 9 eV, the mean ε₂, smoothed, has peaks of 6.9 at 3.7 eV and 11 at 5.8 eV.", "Light of 589 nm lies above the direct gap, so the index there is the real part of a complex one, which we haven't tested and which can change fast with the wavelength. The mean index rises by 0.1128 from 656 to 486 nm, for an Abbe number of 17.3, which doesn't count, since the crystal absorbs at or near those wavelengths.", "Sunlight (AM1.5G) offers 15.8 mA/cm² above the band gap of 1.95 eV, of which a film 500 nm thick on a mirror, with no reflection at its front, absorbs 14.8. With only the radiative loss of a perfect absorber with that gap, a film's efficiency would be 22.3%.", "Spin–orbit coupling, which is left out, narrows the least direct gap by 0.15 eV, and may move the onsets by as much."]}, "run_times": {"this_property": ["HSE06 single point (7 atoms, 75 k-points): 20 s on 16 vCPUs (AMD EPYC).", "r²SCAN+rVV10 single point with independent-particle optics, 2 runs (7 atoms, 5×5×5 k-mesh): 40 s (1 k-point for the optics, 12 empty bands) and 82 s (35 empty bands) on 4 vCPUs (AMD EPYC).", "Together these used 13 vCPU-minutes."]}}